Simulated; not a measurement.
{"film": "amorphous InGaZnO₄", "defect": "an oxygen vacancy", "method": "Plane-wave PAW DFT in VASP 6.6.1, with the potentials In_d, Ga_d_GW, Zn, O and H, at 450 eV, in a periodic amorphous cell of about 72 metal atoms, made self-consistent at the one k-point (¼, ¼, ¼). Each run begins with a rough one in PBEsol, which in a charged cell gives a BRMIX warning, as it starts from neutral atoms. Every run is a single point at a structure that r²SCAN relaxed in our DFT code, in a cell that a learned potential had quenched. A defect's structure is a minimum from a search about one site. It needn't be the lowest there, nor its charge the stable one. The cell has one defect for about 100 O, and a uniform background cancels any charge. Its O are matched to the perfect film's by the least movement, which also names any vacant site, and a distance from the defect is from the nearest of that site and its H. r²SCAN and LAK are meta-GGAs, and HSE06 is a screened hybrid. A shift is a core electron's binding energy, as XPS sees it, less its element's mean in the perfect cell. An initial-state shift has no hole, and is that of the depth of r²SCAN's 1s level, for the metals too. A shift with the hole comes from the cost in total energy of taking an electron from one atom's O 1s, In 3d, Ga 2p or Zn 2p shell and out of the cell, while the valence electrons relax, without spin, and the atoms and the other core electrons are held. That cost less the 1s level's depth is set against its mean over eight O, or two atoms of that metal, drawn at random from the perfect cell, and the difference is added to the initial-state shift. A defect's cell is aligned with the perfect one on the levels of the half of the atoms that lie furthest from the defect. The atoms described are any hydroxyl's O, the nearest metal to any H on metal and, where electrons are trapped, the nearby metal or pair of metals whose spheres gain most s electrons in r²SCAN. Beside an H, those must also match the metals that hold the electrons in our DFT code. If that leaves no O or no metal, the most changed one is added, which is that within 4 Å whose 1s level the defect moves most, up or down. In, Ga and Zn count as bonded to O within 2.65, 2.35 and 2.5 Å, and to H within 2.45, 2.2 and 2.25, and H to O within 1.3.", "film's_making": "The film is modelled by 8 cubic, periodic and stoichiometric cells of 168 atoms, with no surface and no hydrogen of their own. A learned potential cooled each from a melt, at 10 K/ps from 1,900 to 700 K, at no pressure. r²SCAN relaxed the cells to zero pressure, though a cube keeps a shear stress of about 1 GPa, and aged them: it put a vacancy (neutral, and +2) or a proton at each O, or a hydride beside each metal atom, relaxed, undid that and relaxed again, and kept any form that was over 0.04 eV lower with no O–O or metal–metal bond. A wider search can still find lower ones. A sputtered or ALD film isn't made so, and its structure may differ.", "known_errors": "An initial-state shift can have the wrong sign beside a defect: in our first 450 or so defects, r²SCAN's hole added 0.4 to 1.0 eV at a hydroxyl, and took 0.3 to 1.0 eV from a metal with trapped electrons, 0.2 ± 0.1 from a hydride's metal and 0.1 ± 0.2 from an O beside a vacancy. Beside a charged defect that was alone, with no free carriers, the shifts would be roughly 0.2 eV higher for each positive charge and lower for each negative one, which can be 100% of them, and that isn't added. The few drawn atoms leave the zero of the shifts with a hole unsure by about 0.04 eV, or 8% of a shift of 0.5 eV. In five defects' cells, a cutoff of 600 eV or four k-points moved r²SCAN's shifts by at most 0.01 eV, or 2% of their mean size. Between gases, such shifts were within about 5% of those of PySCF with all electrons, though each metal had only two or three gases. No larger cell was tried, and no second code has repeated a film.", "lab_check": "Against hydroxyls' measured O 1s shifts in eight crystalline hydroxides and oxyhydroxides, r²SCAN's were 14% (0.16 eV) off on average, mostly too small, which passes our bar of 25%. LAK's and HSE06's were 12% off. In amorphous InGaZnO₄, ZnGa₂O₄ and ZnAl₂O₄, seven separations of O 1s from a metal's line, less the same in that metal's own oxide, were 92% (0.23 eV) off in r²SCAN, which misses that bar, though the sources themselves scatter by 0.1 to 0.3 eV. The shifts of metal–metal bonds in GaSe and InSe had the right sign and were 33% too small, but are too few for a test. No shift at a vacancy or a hydride was checked.", "series": "XPS shifts: oxygen vacancies in amorphous InGaZnO₄", "cell": {"name": "cell 2, site 148", "atoms_with_no_defect": "In24 Ga24 Zn24 O96", "side_Å": 12.93, "film's_density_g/cm³": 5.84}, "charge": "0", "metals_about_the_vacant_site_in_the_perfect_film": "In2GaZn", "atoms_within_4_Å_of_the_defect_or_described_below,_by_their_numbers_in_this_cell,_xyz_in_Å": "the vacant site: 0.00 0.00 0.00; In 5: -0.87 -0.92 1.62; Zn 64: -2.05 0.58 -0.32; In 13: 0.35 -1.74 -1.53; Ga 24: 1.81 1.16 -1.04; O 112: 0.95 0.19 -2.38; O 93: 2.11 1.30 0.76; O 146: -1.53 -0.83 -1.92; O 142: 0.21 -2.64 0.35; O 126: -1.74 2.47 0.22; O 120: 1.13 2.87 -1.18; Zn 55: -0.87 0.61 -3.14; O 115: 0.39 -0.75 3.36; Ga 33: -0.71 3.37 -1.02; O 78: -3.53 -0.16 0.84; O 135: -1.40 2.34 -2.47; O 129: 3.44 0.30 -1.57; O 131: 2.40 -2.64 -1.37; Zn 53: 1.19 1.08 3.60; In 4: 1.64 3.47 0.97", "about_this_form": ["In r²SCAN this form's highest filled level lies 0.3 to 0.7 eV under the conduction edge. "], "atoms": [{"line": "O 1s of atom 112", "is": "the most changed O within 4 Å", "neighbours_(and_how_many_O_each_metal_has)": "Ga at 1.86 Å (4 O), Zn at 2.02 Å (4 O), In at 2.19 Å (5 O), In at 2.26 Å (6 O)", "from_the_defect_Å": 2.57, "in_the_perfect_film": "Ga at 1.96 Å (5 O), Zn at 1.97 Å (4 O), In at 2.11 Å (6 O), In at 2.23 Å (6 O)", "moved_from_there_Å": 0.09, "initial-state_shift_in_r²SCAN_eV": 1.04, "of_which_the_change_from_the_perfect_film_eV": 0.69, "shift_with_the_hole_eV": {"r²SCAN": 0.99, "LAK": 1.0, "HSE06": 1.04}}, {"line": "In 3d of atom 5", "is": "a metal with a share of the trapped electrons", "neighbours": "O at 2.15, 2.29, 2.32 and 2.40 Å; nearest metal Zn at 2.73 Å", "from_the_defect_Å": 2.06, "in_the_perfect_film": "O at 2.12, 2.18, 2.18, 2.20, 2.27 and 2.30 Å; nearest metal Zn at 3.08 Å", "moved_from_there_Å": 0.2, "s_electrons_gained_in_r²SCAN": 0.23, "initial-state_shift_in_r²SCAN_eV": 0.23, "of_which_the_change_from_the_perfect_film_eV": -0.15, "shift_with_the_hole_eV": {"r²SCAN": -0.53, "LAK": -0.51, "HSE06": -0.62}}, {"line": "Zn 2p of atom 64", "is": "a metal with a share of the trapped electrons", "neighbours": "O at 1.99, 2.02, 2.04 and 2.19 Å; nearest metal In at 2.73 Å", "from_the_defect_Å": 2.15, "in_the_perfect_film": "O at 1.99, 2.05, 2.06, 2.13, 2.20 and 2.27 Å; nearest metal Zn at 2.86 Å", "moved_from_there_Å": 0.31, "s_electrons_gained_in_r²SCAN": 0.05, "initial-state_shift_in_r²SCAN_eV": 0.37, "of_which_the_change_from_the_perfect_film_eV": 0.86, "shift_with_the_hole_eV": {"r²SCAN": -0.29, "LAK": -0.32, "HSE06": -0.37}}], "other_atoms_within_4_Å": {"columns": "the atom (and its neighbours), its distance from the defect in Å, its initial-state shift in r²SCAN, and the change in that from the perfect film, in eV", "rows": ["In 13 (5 O, was 6 O) 2.35 0.41 0.40", "Ga 24 (4 O, was 5 O) 2.39 0.90 0.49", "O 93 (In2Ga, was In2GaZn) 2.59 0.46 0.15", "O 146 (InZn3) 2.59 0.41 0.47", "O 142 (In3Zn) 2.67 0.27 0.02", "O 126 (InGaZn) 3.03 -0.41 0.26", "O 120 (In2Ga2) 3.31 0.67 0.10", "Zn 55 (4 O) 3.31 0.13 0.21", "O 115 (InGaZn2) 3.47 0.32 -0.33", "Ga 33 (5 O) 3.60 -0.33 -0.01", "O 78 (InGaZn2, was In2Zn2) 3.63 0.07 -0.14", "O 135 (Ga2Zn, was Ga2Zn2) 3.68 -0.30 -0.24", "O 129 (In3Ga2) 3.79 0.62 0.17", "O 131 (In2GaZn) 3.82 0.68 0.07", "Zn 53 (4 O) 3.94 0.19 0.12", "In 4 (5 O) 3.96 -0.16 0.01"]}, "initial-state_shifts_in_r²SCAN_of_the_cell's_95_O": {"mean_change_from_the_perfect_film_of_the_11_within_4_Å_eV": 0.11, "greatest_eV": {"here": 1.04, "at_the_same_sites_in_the_perfect_film": 0.64}, "number_over_+0.8_eV": {"here": 1, "at_the_same_sites_in_the_perfect_film": 0}}, "mean_seconds_for_one_hole_on_16_vCPUs,_with_the_last_two_starting_from_r²SCAN's_orbitals": {"the start in PBEsol": 264, "r²SCAN": 413, "LAK": 600, "HSE06": 2914}, "run_times": ["r²SCAN ground state, with core levels and field gradients, in VASP, 2 runs (167 to 168 atoms): 554 to 1,333 s each on 16 vCPUs (AMD EPYC, Intel Xeon).", "single points with a core hole in r²SCAN, then LAK, then HSE06, in VASP, 3 runs (167 atoms): 3,402 to 4,613 s each on 16 vCPUs (AMD EPYC, Intel Xeon).", "LAK ground state, with core levels and field gradients, in VASP (167 atoms): 1,139 s on 16 vCPUs (AMD EPYC).", "HSE06 ground state, with core levels and field gradients, in VASP (167 atoms): 3,249 s on 16 vCPUs (AMD EPYC)."]}